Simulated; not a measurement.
{"formula": "MgNb2Co3Sb3", "space_group": "Cc", "property": "band gap", "method": {"name": "HSE06, without phonons or spin–orbit coupling, but for the values that name the coupling", "program": "dft", "known_error": "In our tests on eight compounds of Cr, Fe, Co or Ni without moments, HSE06's gap was always wider than the measured one, by 0.5 to 2.3 eV, about as much as it lay above plain r²SCAN's."}, "notes": ["The change that spin–orbit coupling makes to the gap is from HSE06 made self-consistent with it.", "Coordinates of k are in the reciprocal axes of the conventional cell."], "values": {"band_gap_eV": 1.49, "gap_type": "direct", "valence_top_at": "zone-boundary point k = (0, 1, 0)", "conduction_bottom_at": "zone-boundary point k = (0, 1, 0)", "least_direct_gap_eV": 1.49, "band_gap_with_spin_orbit_eV": 1.47, "gap_type_with_spin_orbit": "indirect, but nearly direct", "least_direct_gap_with_spin_orbit_eV": 1.49}, "structure": {"cell": {"a": 7.275, "b": 12.602, "c": 7.273, "beta": 109.48}, "sites": [["Mg", "4a", 0, 0.0851, 0], ["Nb", "4a", 0.0005, 0.251, 0.5056], ["Nb", "4a", 0.0061, 0.4167, 0.0054], ["Co", "4a", 0.364, 0.4067, 0.1144], ["Co", "4a", 0.3718, 0.2411, 0.6361], ["Co", "4a", 0.3947, 0.0834, 0.1361], ["Sb", "4a", 0.2441, 0.0792, 0.755], ["Sb", "4a", 0.2502, 0.2475, 0.2569], ["Sb", "4a", 0.2619, 0.4189, 0.7494]], "relaxed_in": "r²SCAN", "starting_structure": "a calculated one from the Open Quantum Materials Database"}, "ground_state": {"method": "r²SCAN", "program": "dft", "energy_above_hull_meV_per_atom": 0, "band_gap_eV": 1.1, "band_gap_with_spin_orbit_eV": 1.1, "magnetic_order": "none"}, "notes_on_the_results": {"notes": ["The valence bands are as high at a point near k = (0.61, 0.08, −0.06), to within 0.01 eV."]}, "run_times": {"this_property": ["HSE06 single point with band energies, 2 runs (18 atoms): 36 s (18 k-points, bands at 2 k-points) and 93 s (60 k-points, bands at 6 k-points) on 16 vCPUs (AMD EPYC).", "HSE06+SOC single point with band energies (18 atoms, 18 k-points, bands at 2 k-points): 3.1 min on 32 vCPUs (AMD EPYC).", "Together these used 2.2 vCPU-hours."]}}